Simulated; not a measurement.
{"formula": "Y5Si3C", "space_group": "P6_3/mcm", "property": "Bader charges", "method": {"name": "r²SCAN, with Bader's analysis of the density", "program": "our DFT code", "known_error": "In our tests on over 100 crystals, our DFT code's and VASP's mean charges of an element differed by 0.01 e in the median, and by about 0.3 e at most, in perchlorates, where our DFT code's match a calculation with all the electrons."}, "notes": ["Sites are numbered by element in the order of the structure's list, and are given only where an element's atoms differ by 0.05 e or more.", "A Bader charge is not an oxidation state: in a salt it's usually smaller, and in an alloy it also counts how the atoms share the space.", "Our own script averages the atoms' charges, and gives any maximum of the density on a bond between two like atoms of a non-metal or metalloid to those atoms.", "Electrons between the atoms, as in an electride, count as an atom's unless the density has a maximum there."], "values": {"mean_charges_e": {"Y": 1.65, "Si": -2.05, "C": -2.12}, "charges_of_unlike_sites_e": {"Y1": 1.57, "Y2": 1.71}, "mean_basin_volumes_Å3": {"Y": 16.1, "Si": 33.8, "C": 18.2}}, "structure": {"cell": {"a": 8.448, "c": 6.476}, "sites": [["Y", "4d", "1/3", "2/3", 0], ["Y", "6g", 0.2217, 0, 0.25], ["Si", "6g", 0.5888, 0, 0.25], ["C", "2b", 0, 0, 0]], "relaxed_in": "r²SCAN", "starting_structure": "a calculated one from the Materials Project"}, "ground_state": {"method": "r²SCAN", "program": "our DFT code", "energy_above_hull_meV_per_atom": 48, "magnetic_order": "none"}, "run_times": {"this_property": ["Our DFT code, r²SCAN single point with Bader charges (18 atoms, 288 k-points): 10 s on 16 vCPUs (AMD EPYC)."]}}